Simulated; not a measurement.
{"formula": "CeFe9Si4", "space_group": "I4/mcm", "property": "plasma frequency and Fermi velocity", "method": {"name": "r²SCAN", "program": "The DFT code and BoltzTraP2 26.3.1", "known_error": "In our tests on 28 metals, its plasma frequencies missed the measured ones by 13% in the median and were mostly too high, most of all in the magnets Fe and FeSn, at 1.7 and 2.6 times the measured."}, "notes": ["BoltzTraP2 interpolated the bands from 7200 irreducible k-points. The sums over the Fermi surface are at 300 K, without spin–orbit coupling. The plasma frequency is Drude's, unscreened. All electrons are taken to have one mean free path λ, which isn't calculated. Correlations that make electrons heavier are left out.", "These are the figures of the magnetic order that is given, and can change much with that order.", "Where Ce's 4f states lie at the Fermi level, their correlation can make the real velocity and plasma frequency far lower.", "The remaining notes are on the crystal's structure and ground state.", "r²SCAN leaves the 4f electron of trivalent Ce at the Fermi level, which can make an insulator a metal. A partly filled 4f shell has several states in r²SCAN, and a calculation can end in one that is up to 0.1 eV per atom above the lowest. r²SCAN puts the magnetic metals Cr, Fe and Co too low in energy beside many of their compounds, so one that has been made can seem unstable, most of all where that element is among its competing phases.", "r²SCAN can give a metal moments that are too large, or that the real one lacks, and can choose the wrong order."], "structure": {"cell": {"a": 8.008, "c": 11.554}, "sites": [["Ce", "4a", 0, 0, 0.25], ["Fe", "4d", 0, 0.5, 0], ["Fe", "16k", 0.0634, 0.2011, 0], ["Fe", "16l", 0.1152, 0.6152, 0.3216], ["Si", "16l", 0.1788, 0.6788, 0.1203]], "relaxed_in": "r²SCAN", "starting_structure": "a calculated one from the Materials Project"}, "values": {"plasma_frequency_eV": 2.52, "rms_fermi_velocity_1e5_m_per_s": 2.1, "resistivity_times_mean_free_path_1e-16_ohm_m2": 20.1, "lowest_plasma_frequency_eV": 2.35, "highest_plasma_frequency_eV": 2.82, "resistivity_times_mean_free_path_along_best_axis_1e-16_ohm_m2": 16.4, "resistivity_times_mean_free_path_along_worst_axis_1e-16_ohm_m2": 22.7, "spin_polarisation_of_current_percent": 76}, "ground_state": {"method": "r²SCAN", "program": "dft", "energy_above_hull_meV_per_atom": 19, "magnetic_order": "ferrimagnetic"}, "notes_on_the_results": {"notes": ["The plasma frequency is 2.35 eV in the ab plane and 2.82 along c, with a root mean square of 2.52.", "The resistivity times λ is 22.7 × 10⁻¹⁶ Ω m² in the ab plane and 16.4 along c, with a harmonic mean of 20.1.", "The mean plasma frequency is 2.36 eV for the majority spin and 0.87 eV for the minority spin, which add in squares. In these sums the two spins have 0.33 and 0.39 states per eV and atom, with root-mean-square velocities of 2.91 and 0.99 × 10⁵ m/s. With one relaxation time, the current's spin polarisation is 76%, in favour of the majority spin."]}, "run_times": {"this_property": ["r²SCAN single point with band energies, 73 runs (28 atoms, 6×6×6 k-mesh, spin-polarised): from 96 s (bands at 59 k-points) to 8.9 min (bands at 186 k-points) on 16 vCPUs, summing to 4.3 h.", "BoltzTraP2, band interpolation and Boltzmann transport, 6 runs (28 atoms, 29 bands): from 7 s (27 irreducible k-points) to 64 s (2,601 irreducible k-points) on 4 vCPUs, summing to 2.0 min.", "BoltzTraP2, band interpolation and Boltzmann transport (28 atoms, 29 bands, 7,200 irreducible k-points): 6.2 min on 32 vCPUs (AMD EPYC).", "Together these used 72 vCPU-hours."]}}